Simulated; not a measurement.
{"formula": "Pb2I3Br", "space_group": "P6_3mc", "property": "spin–orbit splittings at the band edges", "method": {"name": "r²SCAN with spin–orbit coupling", "program": "dft", "known_error": "In our tests on 11 semiconductors with no atom heavier than tellurium, r²SCAN's split-off energies were typically 5% under the measured ones (in Carrier and Wei, arXiv:cond-mat/0403409), while its gaps are usually too narrow, and its spin splittings have had only one test against measurement (Sakano et al., arXiv:1205.3005)."}, "notes": ["The bands, and so the gap, were made self-consistent with spin–orbit coupling, with no atom moved.", "Coordinates of k are in the reciprocal axes of the conventional cell.", "The remaining notes are on the crystal's structure and ground state.", "Without spin–orbit coupling, the gap in r²SCAN+rVV10 of a halide of Tl or Pb is typically about 10% too narrow.", "With spin–orbit coupling a gap in r²SCAN+rVV10 is usually too narrow, so it needn't be nearer the real one than the gap without."], "values": {"r²SCAN_gap_without_the_coupling_eV": 2.61, "r²SCAN_gap_with_the_coupling_eV": 1.82, "valence_top_at": "near k = (0.01, 0, 0)", "conduction_bottom_at": "near k = (0.01, 0, 0)", "valence_spin_splitting_meV": 3, "valence_spin_splitting_coefficient_α_eV_Å": 0.11, "conduction_spin_splitting_meV": 16, "conduction_spin_splitting_coefficient_α_eV_Å": 0.46}, "structure": {"cell": {"a": 4.531, "c": 27.295}, "sites": [["Pb", "2b", "1/3", "2/3", 0], ["Pb", "2b", "1/3", "2/3", 0.2604], ["I", "2a", 0, 0, 0.0697], ["I", "2b", "1/3", "2/3", 0.4307], ["I", "2b", "1/3", "2/3", 0.6906], ["Br", "2a", 0, 0, 0.3181]], "relaxed_in": "r²SCAN+rVV10", "starting_structure": "a calculated one from the Open Quantum Materials Database"}, "ground_state": {"method": "r²SCAN+rVV10", "program": "dft", "energy_above_hull_meV_per_atom": 12, "magnetic_order": "none"}, "notes_on_the_results": {"notes": ["Without the coupling, neither edge is a threefold level that lies clear of the other bands, so no split-off energy is given.", "Spins at the valence edge: the band's two branches lie 3.5 meV apart. The edge lies 0.017 Å⁻¹ from Γ, where time reversal makes them meet, and under 1 meV higher than the band there. Near Γ they part by 2αk, with a linear coefficient α of 0.11 eV Å across [0 0 1] and next to nothing along it. The spins circle round the point at right angles to k, in Rashba's pattern. Their component along any one axis makes up at most 50% of their squared length, with each direction of k weighted by its splitting squared. Rashba's pattern makes up 100% of the spins' squared length, with the same weights.", "Spins at the conduction edge: the band's two branches lie 16 meV apart. The edge lies 0.017 Å⁻¹ from Γ, where time reversal makes them meet, and 4.3 meV lower than the band there. Near Γ they part by 2αk, with a linear coefficient α of 0.46 eV Å across [0 0 1] and next to nothing along it. The spins circle round the point at right angles to k, in Rashba's pattern. Their component along any one axis makes up at most 50% of their squared length, with each direction of k weighted by its splitting squared. Rashba's pattern makes up 100% of the spins' squared length, with the same weights."]}, "run_times": {"this_property": ["r²SCAN single point, 2 runs (12 atoms): 17 s (25 k-points) and 34 s (128 k-points) on 4 vCPUs (Intel Xeon).", "r²SCAN single point with band energies, 2 runs (12 atoms, 25 k-points): 17 s (bands at 3 k-points) and 35 s (bands at 30 k-points) on 4 vCPUs (Intel Xeon).", "r²SCAN+SOC single point with band energies (12 atoms, 25 k-points, with a search for the band edges over many further k-points): 91 s on 16 vCPUs (Intel Xeon).", "Together these used 31 vCPU-minutes."]}}